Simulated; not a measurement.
{"material": "amorphous SiO₂/largely crystalline HfO₂ with an oxide layer of Pm, at 3.6×10¹⁴ cations/cm²", "family": "thinner and thicker dipole layers between amorphous silica and largely crystalline hafnia", "design": {"dopant": "Pm", "codopant": null, "share": 50, "cations": 4}, "added_cations_1e14_per_cm2": {"Pm": 3.63}, "method": "Learned potentials made this structure. NEP89 quenched the two films, and PET-MAD relaxed them, and then, with every mass set to 25 u, melted the middle of the stack at 5000 K, held it at 3200 K for 4.5 ps, cooled it to 1400 K in 9 ps and then to 100 K, and relaxed it. r²SCAN in our DFT code at 500 eV (PAW, Γ point, dipole correction) then relaxed it for up to 12 steps, towards 0.12 eV/Å. Atoms tagged 0 stayed where the potentials put them, and those tagged 2 moved as one body. The undoped stacks' and crystalline oxides' values were calculated beforehand in our DFT code, with the same PAW files. A threshold shift is the vacuum step of a blank, which is the same stack with a layer of HfO₂, less this stack's. The learned potential is poor for open 4f shells, so it melted La in place of Pm, and only the DFT relaxation tells the two apart. There Pm is trivalent, with its 4f electrons held in the core, so their levels are left out of the gap. The blank's layer has as many cations as this one. What HSE06 adds to the blank is taken from a blank with eight. No cell was tested for whether bonds still join the silica to the hafnia.", "check_against_measurements": "At this dose the method failed its check. With La, Al and Y, mean shifts from the blank were 0.165 V off, where predicting no shift gives 0.166, though the three came out in the measured order. From the stack with no layer, which wasn't the check's zero, they were 0.05 V off. The measured values were interpolated or scaled from other doses, and the other elements and quantities are unchecked at this one. No measured shift was compared for Pm.", "limits": "There is no silicon channel, gate metal or fixed charge, and the layer was put at the interface by hand. The potentials have no explicit long-range electrostatics. PET-MAD's energies favour large dipoles more than r²SCAN's do, so it probably exaggerates differences between layers. The slab's free faces can set its gap. The melt's height is fixed by an assumed volume for each oxide, which the added thickness mostly repeats.", "note": "This is one small glass. Its step scatters from glass to glass by 0.6 to 1.2 V, depending on the layer, so only the mean of many is a prediction. A state's shares are as our DFT code divides it among the atoms, and another division would give other shares.", "caution": "Some of these results are doubtful; see the notes after them.", "zero_of_the_shifts": "The blank only adds HfO₂ to HfO₂, which should shift nothing, yet its vacuum step lies 0.21 ± 0.05 V from that of the stack with no layer, for an unknown cause. So the zero of these shifts is unsure by about that much, and those from the blank were mostly more negative than the measured ones.", "threshold_shift_of_all_cells_V": {"mean": -0.421, "standard_error": 0.082, "cells": 128, "mean_from_the_stack_with_no_layer": -0.207}, "r2SCAN": {"vacuum_step_hafnia_less_silica_eV": -1.344, "slab_gap_eV": 4.359, "highest_filled_state_shares": {"O": 0.95, "Si": 0.05, "Hf": 0.0, "Pm": 0.01}, "lowest_empty_state_shares": {"O": 0.39, "Si": 0.0, "Hf": 0.61, "Pm": 0.0}, "threshold_shift_V": -0.443, "largest_force_left_eV_per_angstrom": 0.112, "dopants": {"Pm": {"effective_coordination_number": 4.9, "oxygen_bond_angstrom": 2.33, "share_of_its_oxygens_on_Si": 0.38, "share_of_its_oxygens_on_Hf": 0.76}}, "Si_O_Si_bridges": 43, "oxygens_on_one_Si": 10, "O_O_bonds": 0}, "structure_from_the_learned_potentials": {"cell_angstrom": [10.5, 10.5, 28.0], "elements": "O O O O O Si Si O Si Si Si Si O O O O O O Si O O O Si O Si Si O Si Si O O O O O O Si O O O O Si O O O O Si Si Si O O O Si Si Si O O O O O O O Si O O O Si O O Si Si O O Hf O O O Hf Hf O O O O Hf O O Hf O O Hf O Hf O O O Hf O O O O O Hf Hf O O O O O O O Hf O O O O O O O Hf Hf Hf Hf O O O O O Hf O O Hf Hf O O Hf Hf O O Hf Hf O Hf Hf O O O O Pm Pm Pm O O O O Pm", "tags": "0001110111010010110000111011001110100011000101001010110000100111100011111221121121211121112222111222211222222112111211222111222222121121121112211111111111", "positions_angstrom": [[0.65, 7.372, 8.682], [7.923, 1.244, 8.911], [8.606, 9.774, 5.898], [8.608, 0.049, 13.851], [3.256, 9.523, 10.583], [7.84, 6.77, 10.064], [7.054, 9.508, 6.34], [6.562, 7.063, 11.004], [7.972, 2.825, 9.244], [5.305, 6.349, 11.746], [3.577, 5.791, 7.272], [4.172, 9.178, 11.938], [9.646, 9.429, 8.205], [1.666, 3.479, 5.346], [8.982, 7.922, 10.219], [0.365, 2.667, 7.444], [7.762, 3.647, 12.481], [1.766, 5.74, 13.349], [6.63, 6.561, 7.076], [2.725, 1.775, 6.967], [2.504, 6.864, 6.673], [7.392, 6.573, 8.52], [1.98, 1.461, 13.092], [2.085, 1.104, 11.487], [6.934, 4.462, 13.644], [6.426, 0.661, 8.648], [5.498, 0.868, 9.943], [8.941, 4.141, 11.479], [10.016, 9.482, 6.637], [9.395, 3.806, 5.573], [9.158, 3.01, 10.343], [8.543, 5.454, 10.651], [5.582, 9.77, 15.135], [0.58, 0.2, 6.454], [5.24, 2.349, 12.084], [1.262, 1.297, 7.457], [8.175, 3.65, 7.886], [7.003, 2.709, 5.646], [6.552, 3.256, 9.906], [5.78, 5.441, 13.015], [0.353, 3.848, 6.297], [1.536, 0.612, 8.885], [5.041, 6.431, 7.364], [5.58, 9.842, 12.149], [3.737, 4.37, 6.527], [9.969, 0.461, 14.58], [5.783, 1.675, 5.956], [3.136, 2.977, 5.962], [10.252, 4.421, 12.368], [4.432, 2.27, 5.229], [4.245, 7.529, 12.102], [7.929, 3.869, 6.299], [3.323, 4.597, 10.032], [1.916, 10.444, 10.341], [6.676, 9.743, 7.913], [6.801, 7.912, 6.171], [5.627, 1.62, 7.59], [6.175, 0.134, 5.514], [4.539, 5.385, 10.73], [0.434, 5.36, 6.914], [0.163, 8.031, 6.22], [10.246, 8.527, 9.412], [0.662, 9.349, 10.519], [10.306, 7.252, 14.985], [3.174, 9.519, 13.21], [0.928, 6.899, 7.127], [2.892, 5.455, 8.704], [7.207, 5.324, 6.189], [5.254, 2.416, 10.505], [1.382, 4.47, 12.459], [3.919, 3.1, 9.808], [9.897, 1.931, 15.226], [10.309, 8.232, 16.86], [1.384, 0.302, 20.758], [10.128, 8.407, 22.768], [6.727, 6.734, 18.981], [8.4, 5.455, 18.626], [3.131, 1.718, 21.242], [0.585, 4.242, 16.118], [10.094, 1.267, 18.946], [6.633, 0.349, 22.713], [3.112, 1.339, 14.323], [10.129, 6.967, 21.245], [0.726, 0.51, 13.492], [1.427, 1.828, 17.102], [10.001, 2.676, 17.08], [4.88, 8.082, 20.955], [5.014, 4.506, 16.655], [1.477, 0.524, 18.586], [6.341, 9.745, 18.274], [4.881, 9.555, 22.343], [8.392, 5.553, 20.759], [3.131, 0.349, 22.715], [8.378, 8.079, 20.957], [3.706, 10.079, 15.191], [3.155, 1.435, 19.179], [5.017, 1.792, 16.856], [6.627, 8.408, 22.771], [4.88, 2.833, 20.951], [6.632, 5.598, 22.714], [4.881, 4.304, 22.342], [1.249, 5.389, 18.687], [1.327, 6.713, 17.142], [10.134, 5.598, 22.719], [3.131, 5.6, 22.716], [3.132, 8.409, 22.769], [8.392, 0.302, 20.759], [1.383, 5.552, 20.759], [10.133, 0.347, 22.716], [9.588, 5.457, 15.458], [1.808, 3.084, 13.214], [8.381, 2.83, 20.956], [3.091, 6.812, 19.159], [3.585, 9.958, 17.356], [8.47, 4.19, 16.743], [1.38, 8.08, 20.958], [0.02, 9.793, 15.6], [4.885, 5.486, 18.463], [3.129, 6.969, 21.244], [6.628, 6.969, 21.245], [1.381, 9.554, 22.344], [2.977, 4.416, 18.24], [6.634, 4.258, 18.578], [2.647, 8.373, 15.462], [4.886, 0.306, 20.758], [10.133, 3.157, 22.766], [8.381, 9.553, 22.344], [6.629, 3.159, 22.768], [1.384, 2.83, 20.955], [1.383, 4.303, 22.344], [8.129, 0.328, 18.631], [3.133, 3.158, 22.768], [4.714, 7.102, 17.181], [4.919, 0.651, 18.513], [6.63, 1.72, 21.243], [10.09, 6.716, 19.156], [6.507, 3.309, 14.717], [8.384, 4.304, 22.343], [2.914, 7.967, 17.474], [1.217, 9.126, 18.101], [6.56, 3.174, 16.826], [10.132, 1.717, 21.242], [4.882, 5.554, 20.757], [10.162, 4.129, 18.688], [8.77, 9.222, 17.651], [8.024, 5.473, 14.28], [6.545, 0.93, 13.415], [6.717, 8.18, 16.727], [2.965, 3.392, 16.092], [8.782, 6.67, 16.919], [2.003, 4.533, 10.967], [8.119, 1.676, 17.165], [6.579, 1.609, 19.188], [1.375, 7.969, 13.504]]}, "structure_after_r2SCAN": {"cell_angstrom": [10.5, 10.5, 28.0], "elements": "O O O O O Si Si O Si Si Si Si O O O O O O Si O O O Si O Si Si O Si Si O O O O O O Si O O O O Si O O O O Si Si Si O O O Si Si Si O O O O O O O Si O O O Si O O Si Si O O Hf O O O Hf Hf O O O O Hf O O Hf O O Hf O Hf O O O Hf O O O O O Hf Hf O O O O O O O Hf O O O O O O O Hf Hf Hf Hf O O O O O Hf O O Hf Hf O O Hf Hf O O Hf Hf O Hf Hf O O O O Pm Pm Pm O O O O Pm", "tags": "0001110111010010110000111011001110100011000101001010110000100111100011111221121121211121112222111222211222222112111211222111222222121121121112211111111111", "positions_angstrom": [[0.65, 7.372, 8.682], [7.923, 1.244, 8.911], [8.606, 9.774, 5.898], [8.292, 0.39, 13.625], [3.21, 9.668, 10.537], [7.786, 6.821, 10.063], [7.054, 9.508, 6.34], [6.51, 7.236, 10.957], [7.939, 2.827, 9.233], [5.242, 6.47, 11.629], [3.577, 5.791, 7.272], [4.018, 9.244, 11.921], [9.646, 9.429, 8.205], [1.666, 3.479, 5.346], [8.99, 7.908, 10.224], [0.365, 2.667, 7.444], [7.624, 3.615, 12.428], [1.501, 5.984, 13.29], [6.63, 6.561, 7.076], [2.725, 1.775, 6.967], [2.504, 6.864, 6.673], [7.392, 6.573, 8.52], [1.717, 1.677, 13.034], [1.896, 1.213, 11.478], [6.761, 4.525, 13.492], [6.426, 0.661, 8.648], [5.483, 0.872, 9.935], [8.814, 4.155, 11.461], [10.016, 9.482, 6.637], [9.395, 3.806, 5.573], [9.111, 3.045, 10.328], [8.356, 5.467, 10.675], [5.218, 9.989, 15.157], [0.58, 0.2, 6.454], [5.118, 2.429, 12.041], [1.262, 1.297, 7.457], [8.175, 3.65, 7.886], [7.003, 2.709, 5.646], [6.504, 3.25, 9.861], [5.628, 5.535, 12.899], [0.353, 3.848, 6.297], [1.536, 0.612, 8.885], [5.041, 6.431, 7.364], [5.366, 9.964, 12.264], [3.737, 4.37, 6.527], [9.567, 0.879, 14.439], [5.783, 1.675, 5.956], [3.136, 2.977, 5.962], [10.153, 4.507, 12.254], [4.432, 2.27, 5.229], [4.146, 7.606, 11.966], [7.929, 3.869, 6.299], [3.334, 4.635, 10.031], [1.84, 10.514, 10.358], [6.676, 9.743, 7.913], [6.801, 7.912, 6.171], [5.627, 1.62, 7.59], [6.175, 0.134, 5.514], [4.603, 5.457, 10.572], [0.434, 5.36, 6.914], [0.163, 8.031, 6.22], [10.241, 8.526, 9.409], [0.624, 9.362, 10.547], [9.801, 7.697, 14.768], [2.896, 9.519, 13.104], [0.928, 6.899, 7.127], [2.892, 5.455, 8.704], [7.207, 5.324, 6.189], [5.204, 2.424, 10.466], [1.251, 4.67, 12.416], [3.864, 3.118, 9.787], [9.421, 2.397, 14.972], [9.69, 8.645, 16.674], [0.733, 0.678, 20.512], [9.477, 8.783, 22.522], [6.111, 7.113, 18.758], [7.807, 5.808, 18.4], [2.48, 2.094, 20.995], [0.134, 4.613, 16.101], [9.468, 1.625, 18.7], [5.981, 0.724, 22.466], [2.843, 1.47, 14.228], [9.478, 7.343, 20.998], [0.408, 0.826, 13.455], [0.855, 2.165, 16.896], [9.425, 3.013, 16.879], [4.228, 8.457, 20.708], [4.418, 4.779, 16.419], [0.839, 0.849, 18.355], [5.73, 10.095, 18.204], [4.229, 9.93, 22.097], [7.74, 5.929, 20.512], [2.479, 0.725, 22.468], [7.726, 8.455, 20.71], [3.321, 10.217, 15.044], [2.511, 1.765, 18.943], [4.388, 2.127, 16.653], [5.975, 8.783, 22.524], [4.229, 3.208, 20.705], [5.981, 5.973, 22.467], [4.229, 4.68, 22.095], [0.629, 5.681, 18.429], [0.651, 7.054, 16.927], [9.482, 5.974, 22.472], [2.479, 5.975, 22.47], [2.48, 8.785, 22.522], [7.74, 0.677, 20.512], [0.732, 5.927, 20.513], [9.481, 0.723, 22.47], [9.199, 5.862, 15.37], [1.672, 3.311, 13.239], [7.73, 3.206, 20.71], [2.441, 7.104, 18.927], [3.021, 10.226, 17.167], [7.934, 4.563, 16.575], [0.729, 8.456, 20.711], [-0.53, 10.334, 15.634], [4.245, 5.8, 18.213], [2.478, 7.345, 20.997], [5.977, 7.344, 20.998], [0.73, 9.93, 22.097], [2.388, 4.716, 18.028], [6.026, 4.648, 18.364], [2.056, 8.636, 15.298], [4.234, 0.681, 20.512], [9.481, 3.533, 22.519], [7.73, 9.929, 22.097], [5.978, 3.534, 22.521], [0.732, 3.206, 20.708], [0.732, 4.679, 22.097], [7.495, 0.695, 18.406], [2.482, 3.534, 22.521], [4.093, 7.41, 16.967], [4.286, 0.982, 18.308], [5.978, 2.096, 20.996], [9.458, 7.067, 18.908], [6.196, 3.486, 14.606], [7.733, 4.679, 22.096], [2.27, 8.269, 17.281], [0.626, 9.429, 17.949], [5.991, 3.477, 16.686], [9.481, 2.092, 20.995], [4.23, 5.93, 20.511], [9.526, 4.456, 18.546], [8.129, 9.571, 17.484], [7.899, 5.555, 13.997], [6.211, 1.088, 13.498], [6.142, 8.46, 16.77], [2.443, 3.599, 15.964], [8.139, 7.072, 16.666], [2.044, 4.668, 11.012], [7.547, 1.989, 16.888], [5.941, 2.029, 18.901], [1.0, 8.136, 13.359]]}, "notes_on_the_results": {"known_limit": "Where our DFT code holds a lanthanide's 4f shell in the core, it uses pslibrary's PAW files with an added f projector. That projector was set by agreement with VASP, so a repeat in VASP isn't wholly independent. "}, "run_times": ["melt and quench of 2 cells with the learned potential PET-MAD, 64 runs (154 atoms): 2,827 to 5,290 s each on 4 vCPUs (AMD EPYC).", "r²SCAN relaxation in our DFT code, 128 runs (154 atoms): 116 to 854 s each on 16 vCPUs (AMD EPYC, Intel Xeon).", "HSE06 single point in our DFT code, 4 runs (154 atoms): 492 to 603 s each on 16 vCPUs (AMD EPYC)."]}